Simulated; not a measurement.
{"what": "The least recoil energy that knocks F off a surface, as in sputtering and in the ion step of plasma atomic layer etching", "surface": "bare diamond(100), with symmetric dimers (2×1), then modified (added F: 12 in the cell, or 11.9 per nm²)", "kick": "It's given to the F atom, along the outward normal.", "series": "Other records change the material, its ending, the modifier, its coverage, the kicked atoms or the angle.", "method": "Born–Oppenheimer molecular dynamics in plane-wave PAW DFT, with r²SCAN in VASP, a cutoff of 400 eV and no dipole correction. It has a shifted 2×2 mesh, Gaussian smearing of 0.08 eV, whose free energy it follows, and the PAW files C, F and H.", "search": "The kicked atoms are given one common velocity, and the rest start still, at 0 K. Velocity Verlet moves them on VASP's forces, with no thermostat and a time step that keeps each move under about 0.1 Å. As bonds stretch, the electrons are solved again from spin-polarised starts, and a lower state is taken. A trial near the threshold then goes back to about where that state became the lower. The energy that it still gains is added to the outward motion of the kicked atoms and their ligands. A trial ends once the leading atom has turned back, or has come clear, with whatever it carries, by 2.5 Å more than the covalent radii's sum and at least 4 Å, or by 0.8 Å less once it's over the whole slab and pulled by under 0.2 eV/Å. One that does neither in 1.6 ps or 700 steps, or that nears the slab's next image, counts as not leaving. One that is clear counts as leaving if it has energy to spare. That is its kinetic energy along the normal, less the binding that remains and the numerical drift of the total energy, of which a hot molecule, or one with atoms that weren't kicked, is charged only its rise's share. The binding comes from the slab and the fragment calculated apart, each neutral and as it stands. Kicks are tried until one that takes it off and one that doesn't lie within 6%. That assumes that a stronger kick never does less, which can fail where the atom runs into others or can take them with it. Where that seemed likely, a weaker kick was tried too.", "limits": "This is one site and one direction, and counts only the first flight. What leaves is taken to be neutral, and the electrons stay in their lowest state that was found. Their total spin is free to change, which a real flight may be too quick for, and would then cost more. There are no vibrations, which would spread the threshold, and no spin–orbit coupling, which would lower it for a heavy open-shell atom. It isn't the ion energy at which sputtering begins, since an ion passes on only part of its energy, and that has to be turned outwards.", "check_against_measurements": "Three thresholds in r²SCAN were checked against electron-beam damage. A threshold's largest part is the energy to free an atom, which was checked by 24 elements' cohesive energies, without zero-point or spin–orbit terms. In r²SCAN those are a mean of 0.36 eV (6%) off, and the differences between elements 0.51 eV (25%), of which 94% have the right sign. The three thresholds meet the marks that were set beforehand, but those differences miss theirs, of 20%, so a comparison between elemental solids is rough. Its bonds to other elements weren't checked.", "slab": "C₁₂₈F₁₂H₁₆, over 101 Å². The slab was cut from the bulk crystal, with 8 atomic layers and a back of H-ended dimers. The lowest 3 layers and their H are held. Of the surface before its modification: In r²SCAN+rVV10 this slab is slightly lower with weak magnetic moments, which may be an artefact of the functional. The modified layer is the lowest, in r²SCAN+rVV10 in our DFT code, of those that learned potentials proposed after 12,833 trial structures. A plasma leaves a layer that is less ordered, and often thicker. Its lattice is r²SCAN+rVV10's, from our DFT code. Its free atoms were relaxed in r²SCAN in VASP, to a largest force of 0.03 eV/Å.", "threshold_in_r²SCAN": {"eV": 5.34, "between_eV": [5.204, 5.48], "found": "as the middle of those two kicks, to within 2.6%", "the_F_leaves_just_above_it_as": "F", "ratio_to_the_frozen_removal_energy": 1.12}, "doubts": ["Some of these results are doubtful; see the notes after them."], "the_kicked_atoms": {"about": "In r²SCAN, before the kick. Bonds are judged by distance, up to 1.25 times the covalent radii's sum, but none is counted between a compound's cations, and only one for an H on a non-metal. Bader's charges scatter by about 0.1 e between like atoms, and divide a bond between the host's own atoms unreliably.", "kicked_mass_Da": 19.0, "depth_of_the_F_under_the_highest_atom_Å": 0.0, "bonds_to_the_rest_Å": {"F–C": [1.36]}, "Bader_charges_e": {"the_kicked_F": -0.63, "mean_of_the_atoms_that_hold_it": {"C": 0.62}}, "the_slab's_gap_on_these_k_points_eV": 2.85}, "frozen_removal_energy": {"about": "The energy to take the kicked atoms far away with every atom frozen, theirs and the slab's, as single points on the r²SCAN structure. The slab and the free atoms are each neutral, and each the lowest that a few starting spins led to. The other methods start from r²SCAN's electronic states, and only rVV10 has long-range dispersion. Nothing relaxes, so it's more than a desorption energy.", "eV": {"r²SCAN": 4.76, "r²SCAN+rVV10": 4.87, "PBEsol": 5.45, "RPBE": 4.53, "HSE06": 4.75}, "the_methods": "agree that it costs energy", "spread_eV": 0.91, "spread_%_of_r²SCAN's": 19.2, "moments_in_r²SCAN_μB": {"free F": 1, "the slab that is left": 1.0}}, "trials_in_r²SCAN": [{"kick_eV": 5.204, "outcome": "the F turned back", "after_fs": 472, "steps_calculated": 189, "highest_rise_Å": 2.61, "gained_by_changes_of_spin_state_eV": 0.02, "drift_of_the_total_energy_%_of_the_kick": 0.9}, {"kick_eV": 5.48, "outcome": "F leaves", "after_fs": 99, "steps_calculated": 45, "highest_rise_Å": 2.69, "kinetic_energy_along_the_normal_eV": 0.24, "binding_that_remains_eV": 0.15, "spare_eV": 0.03, "gained_by_changes_of_spin_state_eV": 0.02, "drift_of_the_total_energy_%_of_the_kick": 1.1}, {"kick_eV": 5.781, "outcome": "F leaves", "after_fs": 63, "steps_calculated": 32, "highest_rise_Å": 2.38, "kinetic_energy_along_the_normal_eV": 0.58, "binding_that_remains_eV": 0.17, "spare_eV": 0.35, "gained_by_changes_of_spin_state_eV": 0.03, "drift_of_the_total_energy_%_of_the_kick": 0.9}, {"kick_eV": 6.96, "outcome": "F leaves", "after_fs": 44, "steps_calculated": 30, "highest_rise_Å": 2.39, "kinetic_energy_along_the_normal_eV": 1.84, "binding_that_remains_eV": 0.19, "spare_eV": 1.59, "gained_by_changes_of_spin_state_eV": 0.01, "drift_of_the_total_energy_%_of_the_kick": 0.9}], "the_slowest_flight_that_left": {"about": "In r²SCAN, after the kick of 5.48 eV. The rise, the kinetic energy and the pull are along the normal, for the centre of mass of the kicked atoms with any ligands that hung on them, less any that have broken away. Their moment is that within the PAW spheres, which hold only part of it.", "columns": ["fs", "rise_Å", "kinetic_energy_eV", "the_cell's_potential_energy_eV", "pull_back_eV_per_Å", "moment_μB"], "rows": [[7.74, 0.53, 3.53, 1.86, 4.66, 0.0], [18.47, 1.05, 1.4, 3.89, 3.35, 0.0], [33.73, 1.5, 0.6, 4.53, 0.88, 0.61], [57.13, 2.0, 0.34, 4.74, 0.32, 0.7], [88.32, 2.53, 0.25, 4.77, 0.06, 0.72]], "hardest_pull_eV_per_Å": 4.76, "at_a_rise_of_Å": 0.44, "as_F_comes_clear": {"angle_from_the_normal_deg": 26, "kinetic_energy_of_its_sideways_motion_eV": 0.06, "kinetic_energy_of_the_slab_eV": 0.43, "largest_move_of_an_atom_of_the_slab_Å": 0.21}}, "least_energy_of_a_particle_that_could_give_the_kick": {"about": "By the kinematics of one elastic head-on collision, from the r²SCAN threshold. They hold only for one direct hit from behind the atom, as by an electron that has crossed a thin foil, and aren't thresholds for a plasma's ions.", "an_ion_eV": {"He": 9.29, "Ne": 5.35, "Ar": 6.11, "Kr": 8.86, "Xe": 12.1}, "an_electron_keV": 44.3}, "tests_of_the_method": {"The frozen removal energy in r²SCAN on a Γ-centred 3×3 mesh": {"eV": 4.76, "difference_eV": 0.0, "difference_%": 0.0}}, "structure": {"about": "In Å, with atoms counted from 0.", "cell": [[10.062, 0.0, 0.0], [0.0, 10.062, 0.0], [0.0, 0.0, 22.4]], "symbols": ["C", "C", "C", "C", "C", "C", "C", "C", "C", "C", "C", "C", "C", "C", "C", "C", "C", "C", "C", "C", "C", "C", "C", "C", "C", "C", "C", "C", "C", "C", "C", "C", "C", "C", "C", "C", "C", "C", "C", "C", "C", "C", "C", "C", "C", "C", "C", "C", "H", "H", "H", "H", "H", "H", "H", "H", "H", "H", "H", "H", "H", "H", "H", "H", "C", "C", "C", "C", "C", "C", "C", "C", "C", "C", "C", "C", "C", "C", "C", "C", "C", "C", "C", "C", "C", "C", "C", "C", "C", "C", "C", "C", "C", "C", "C", "C", "C", "C", "C", "C", "C", "C", "C", "C", "C", "C", "C", "C", "C", "C", "C", "C", "C", "C", "C", "C", "C", "C", "C", "C", "C", "C", "C", "C", "C", "C", "C", "C", "C", "C", "C", "C", "C", "C", "C", "C", "C", "C", "C", "C", "C", "C", "C", "C", "F", "F", "F", "F", "F", "F", "F", "F", "F", "F", "F", "F"], "positions": [[2.516, 2.103, 3.038], [2.516, 5.511, 3.014], [2.516, 7.133, 3.038], [2.516, 0.481, 3.013], [5.032, 2.103, 3.038], [5.031, 5.511, 3.014], [5.031, 7.133, 3.038], [5.032, 0.481, 3.013], [7.547, 2.103, 3.038], [7.547, 5.511, 3.014], [7.547, 7.133, 3.038], [7.547, 0.481, 3.013], [0.001, 2.103, 3.038], [0.0, 5.511, 3.014], [0.0, 7.133, 3.038], [0.001, 0.481, 3.013], [3.774, 5.146, 3.818], [3.774, 7.481, 3.853], [3.774, 0.115, 3.818], [3.774, 2.451, 3.853], [6.289, 5.146, 3.818], [6.289, 7.481, 3.853], [6.289, 0.115, 3.818], [6.289, 2.451, 3.853], [8.804, 5.146, 3.818], [8.804, 7.481, 3.853], [8.805, 0.115, 3.818], [8.804, 2.451, 3.853], [1.258, 5.146, 3.818], [1.258, 7.481, 3.852], [1.258, 0.115, 3.818], [1.258, 2.451, 3.853], [3.774, 3.819, 4.641], [3.774, 6.286, 4.83], [3.774, 8.85, 4.641], [3.774, 1.255, 4.829], [6.289, 3.819, 4.642], [6.289, 6.286, 4.83], [6.289, 8.85, 4.641], [6.289, 1.255, 4.83], [8.804, 3.819, 4.641], [8.804, 6.286, 4.83], [8.804, 8.85, 4.641], [8.804, 1.255, 4.829], [1.258, 3.819, 4.641], [1.258, 6.286, 4.829], [1.258, 8.85, 4.641], [1.258, 1.255, 4.83], [2.516, 2.549, 2.038], [2.516, 5.096, 2.001], [2.516, 7.579, 2.038], [2.516, 0.067, 2.0], [5.032, 2.549, 2.038], [5.031, 5.096, 2.001], [5.031, 7.579, 2.038], [5.032, 0.066, 2.0], [7.547, 2.549, 2.038], [7.546, 5.096, 2.001], [7.546, 7.578, 2.038], [7.547, 0.067, 2.0], [0.001, 2.549, 2.038], [0.0, 5.096, 2.001], [0.0, 7.579, 2.038], [0.001, 0.066, 2.0], [5.031, 6.292, 5.686], [5.031, 8.846, 5.572], [5.035, 1.26, 5.678], [5.036, 3.817, 5.564], [7.543, 6.29, 5.678], [7.542, 8.848, 5.564], [7.547, 1.262, 5.685], [7.547, 3.815, 5.573], [0.001, 6.292, 5.682], [0.001, 8.847, 5.568], [-0.003, 1.259, 5.679], [-0.004, 3.818, 5.565], [2.519, 6.29, 5.68], [2.52, 8.849, 5.565], [2.516, 1.261, 5.682], [2.515, 3.816, 5.569], [5.032, 5.041, 6.58], [5.031, 7.59, 6.472], [5.031, 0.012, 6.58], [5.043, 2.561, 6.449], [7.547, 5.043, 6.581], [7.535, 7.592, 6.448], [7.546, 0.01, 6.58], [7.547, 2.559, 6.472], [0.0, 5.044, 6.583], [0.001, 7.591, 6.459], [0.001, 0.011, 6.582], [-0.012, 2.561, 6.45], [2.516, 5.041, 6.583], [2.528, 7.592, 6.449], [2.516, 0.013, 6.583], [2.515, 2.56, 6.46], [6.29, 7.592, 7.325], [6.289, 0.011, 7.506], [6.289, 2.561, 7.325], [6.289, 5.042, 7.507], [8.777, 7.594, 7.292], [8.805, 0.009, 7.51], [8.806, 2.562, 7.326], [8.805, 5.046, 7.51], [1.288, 7.594, 7.294], [1.258, 0.012, 7.515], [1.228, 2.563, 7.294], [1.258, 5.043, 7.515], [3.772, 7.593, 7.327], [3.773, 0.015, 7.511], [3.801, 2.563, 7.293], [3.772, 5.039, 7.511], [6.29, 6.39, 8.309], [6.29, 8.754, 8.335], [6.288, 1.36, 8.308], [6.289, 3.723, 8.335], [8.795, 6.402, 8.3], [8.794, 8.743, 8.326], [8.805, 1.359, 8.31], [8.805, 3.724, 8.335], [1.27, 6.402, 8.303], [1.27, 8.744, 8.327], [1.246, 1.371, 8.304], [1.246, 3.713, 8.328], [3.772, 6.39, 8.311], [3.772, 8.755, 8.336], [3.784, 1.371, 8.301], [3.784, 3.712, 8.327], [7.551, 8.371, 9.129], [7.546, 1.727, 9.108], [7.546, 3.342, 9.127], [7.551, 6.76, 9.111], [0.001, 8.254, 8.995], [0.002, 1.722, 9.117], [0.002, 3.35, 9.134], [0.001, 6.881, 8.981], [2.513, 8.381, 9.134], [2.515, 1.849, 8.981], [2.515, 3.222, 8.996], [2.513, 6.752, 9.117], [5.032, 8.373, 9.127], [5.028, 1.729, 9.111], [5.028, 3.34, 9.13], [5.032, 6.758, 9.108], [0.05, 1.189, 10.38], [4.978, 1.254, 10.39], [0.05, 3.856, 10.406], [2.461, 6.218, 10.38], [7.545, 3.773, 10.42], [4.978, 3.781, 10.42], [2.461, 8.889, 10.406], [5.033, 8.804, 10.42], [7.545, 1.261, 10.39], [5.034, 6.293, 10.39], [7.607, 6.285, 10.39], [7.607, 8.811, 10.42]], "held_atoms": [0, 1, 2, 3, 4, 5, 6, 7, 8, 9, 10, 11, 12, 13, 14, 15, 16, 17, 18, 19, 20, 21, 22, 23, 24, 25, 26, 27, 28, 29, 30, 31, 32, 33, 34, 35, 36, 37, 38, 39, 40, 41, 42, 43, 44, 45, 46, 47, 48, 49, 50, 51, 52, 53, 54, 55, 56, 57, 58, 59, 60, 61, 62, 63], "kicked_atoms": [148], "direction_of_the_kick": [0, 0, 1], "moves_of_over_0.2_Å_by_the_end_of_the_trial_at_5.48_eV": {"F 148": [0.01, -0.69, 2.69], "F 154": [-0.01, -0.2, -0.06]}}, "notes_on_the_results": {"doubts": ["At 5.194 eV: The electrons didn't converge after 716 fs of a trajectory."]}, "run_times": ["r²SCAN relaxation in VASP (156 atoms): 736 s on 32 vCPUs (AMD EPYC).", "single point in VASP (r²SCAN), 7 runs (155 to 156 atoms): 254 to 1,411 s each on 32 vCPUs (AMD EPYC, Intel Xeon).", "single points of a free atom or molecule in VASP, in several spin states (r²SCAN) (1 atoms): 45 s on 16 vCPUs (AMD EPYC).", "a leg of a r²SCAN trajectory in VASP, 45 runs (156 atoms): 2,618 to 7,079 s each on 32 vCPUs (AMD EPYC, Intel Xeon).", "a leg of a trajectory in VASP, with no result: 3,528 s on 32 vCPUs (AMD EPYC).", "single points in VASP (r²SCAN, r²SCAN+rVV10, PBEsol, RPBE), 2 runs (155 to 156 atoms): 297 to 600 s each on 32 vCPUs (AMD EPYC).", "single points of a free atom or molecule in VASP, in several spin states (r²SCAN, r²SCAN+rVV10, PBEsol, RPBE) (1 atoms): 59 s on 16 vCPUs (AMD EPYC).", "r²SCAN single point in VASP, with Bader's charges by critic2 (156 atoms): 133 s on 32 vCPUs (Intel Xeon).", "single points in VASP (r²SCAN, HSE06), 2 runs (155 to 156 atoms): 3,015 to 8,261 s each on 32 vCPUs (AMD EPYC, Intel Xeon).", "single points of a free atom or molecule in VASP, in several spin states (r²SCAN, HSE06) (1 atoms): 47 s on 16 vCPUs (AMD EPYC)."]}